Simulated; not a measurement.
{"formula": "Ti2VO3(PO4)", "space_group": "P1", "property": "orbital make-up of the electronic states", "method": {"name": "r²SCAN+U (U = 1.4 eV on Ti and 1 eV on V), with Löwdin's projections of the states", "program": "our DFT code", "known_error": "In our tests on eleven compounds of Cr to Ni, VASP's U, which acts on other orbitals than our DFT code's, gave the d states 1 to 9 points more of the valence edge, in one made the lowest empty state another band's, and moved the d states' centre up by up to 0.4 eV and the anion's p down by up to 0.6 in the five where those were compared, while another choice of orbitals often changes a share by 10 to 60% of itself."}, "notes": ["Our DFT code projects the states on free atoms' orbitals, made orthogonal by Löwdin's method, and our own script averages over energy, so counts and shares are approximate.", "A shell's centre is the mean energy of the middle 80% of its filled states, over all its element's atoms, and its marks are the means around their 10% and 90% points. Its count includes its share of the bonds, so a formally empty shell has one too.", "What a shell has below the lowest energy that is counted, as in the 2s bands of N, O and F, is left out, so its count can be short.", "Energies are from the valence-band top, and states are counted down to −12 eV. A shell may have gaps between its marks, so its centre is a mean and needn't be a level. Weight in a distant band can pull a mark far out, and the centre too.", "The U lowers the filled states of the shell that it acts on and raises the empty ones, so these figures depend on its size.", "The shares of the highest filled and the lowest empty state are means over any states that are degenerate with them. Those within 0.3 eV can differ, since a flatter band nearby can outweigh that state.", "The rest of the states lies in shells that aren't named, such as most elements' outer s, or in no orbital, as between the atoms. Most metals' empty p shells aren't projected on, so their neighbours' counts and shares take in part of that weight.", "The remaining notes are on the crystal's structure and ground state.", "In our tests on oxides, the gap in r²SCAN with a U missed measured ones by 0.5 eV on average, and was about as often too wide as too narrow.", "r²SCAN+U can choose the wrong magnetic order, or give one to a crystal that really has none.", "With a U, an order of the d orbitals can distort a crystal far more than it really does."], "caution": "The crystal's structure or ground state is in some doubt; see the notes after the results.", "values": {"filled_shells": {"Ti 3d": {"electrons_per_atom": 2.0, "centre_eV": -4.62, "lower_mark_eV": -7.4, "upper_mark_eV": -0.7}, "V 3d": {"electrons_per_atom": 3.4, "centre_eV": -1.09, "lower_mark_eV": -5.8, "upper_mark_eV": 0.0}, "P 3p": {"electrons_per_atom": 1.0, "centre_eV": -8.32, "lower_mark_eV": -9.0, "upper_mark_eV": -5.8}, "O 2p": {"electrons_per_atom": 5.0, "centre_eV": -5.54, "lower_mark_eV": -8.6, "upper_mark_eV": -3.7}}, "shares_within_0.3_eV_of_the_valence_band_top_percent": {"V 3d": 82, "O 2p": 8, "Ti 3d": 8, "the rest": 2}, "shares_within_0.3_eV_of_the_conduction_band_bottom_percent": {"Ti 3d": 85, "O 2p": 8, "V 3d": 3, "P 3p": 1, "the rest": 3}, "shares_of_the_highest_filled_state_percent": {"V 3d": 81, "O 2p": 9, "Ti 3d": 8, "the rest": 2}, "shares_of_the_lowest_empty_state_percent": {"Ti 3d": 86, "O 2p": 6, "V 3d": 3, "P 3p": 1, "the rest": 3}}, "structure": {"cell": {"a": 4.878, "b": 5.327, "c": 5.385, "alpha": 106.62, "beta": 97.4, "gamma": 97.36}, "sites": [["Ti", "1a", 0, 0, 0], ["Ti", "1a", 0.392, 0.568, 0.9552], ["V", "1a", 0.4057, 0.9381, 0.572], ["P", "1a", 0.8146, 0.476, 0.4774], ["O", "1a", 0.0729, 0.675, 0.6699], ["O", "1a", 0.2, 0.8309, 0.1857], ["O", "1a", 0.214, 0.2047, 0.8417], ["O", "1a", 0.6297, 0.6276, 0.3385], ["O", "1a", 0.6302, 0.8616, 0.8862], ["O", "1a", 0.6463, 0.3296, 0.6298], ["O", "1a", 0.9483, 0.289, 0.2767]], "relaxed_in": "r²SCAN+U (U = 1.4 eV on Ti and 1 eV on V)", "starting_structure": "a calculated one from the Open Quantum Materials Database"}, "ground_state": {"method": "r²SCAN+U", "program": "our DFT code", "energy_above_hull_meV_per_atom": 57, "magnetic_order": "antiferromagnetic"}, "notes_on_the_results": {"notes": ["The remaining notes are on the crystal's structure and ground state.", "The crystal's relaxation began in space group Cm with 11 atoms in the primitive cell, and didn't keep that symmetry.", "The electrons with a U may settle in several states, and this is the lowest that a search found in this cell."]}, "run_times": {"this_property": ["Our DFT code, r²SCAN+U single point with density of states (22 atoms, 72 k-points, 756-point k-mesh for the density of states, spin-polarised): 6.1 min on 16 vCPUs (AMD EPYC)."]}}